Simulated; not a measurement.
{"formula": "InZrSe2", "space_group": "C2/m", "property": "Bader charges", "method": {"name": "r²SCAN+rVV10, with Bader's analysis of the density", "program": "our DFT code", "known_error": "In our tests on over 100 crystals, our DFT code's and VASP's mean charges of an element differed by 0.01 e in the median, and by about 0.3 e at most, in perchlorates, where our DFT code's match a calculation with all the electrons."}, "notes": ["A Bader charge is not an oxidation state: in a salt it's usually smaller, and in an alloy it also counts how the atoms share the space.", "Our own script averages the atoms' charges, and gives any maximum of the density on a bond between two like atoms of a non-metal or metalloid to those atoms.", "Electrons between the atoms, as in an electride, count as an atom's unless the density has a maximum there."], "structure": {"cell": {"a": 6.426, "b": 3.666, "c": 8.87, "beta": 94.7}, "sites": [["In", "2a", 0, 0, 0], ["Zr", "2d", 0, 0.5, 0.5], ["Se", "4i", 0.1893, 0, 0.6859]], "relaxed_in": "r²SCAN+rVV10", "starting_structure": "a calculated one from the Alexandria database"}, "values": {"mean_charges_e": {"In": 0.38, "Zr": 1.89, "Se": -1.14}, "mean_basin_volumes_Å3": {"In": 31.5, "Zr": 13.5, "Se": 29.6}}, "ground_state": {"method": "r²SCAN+rVV10", "program": "our DFT code", "energy_above_hull_meV_per_atom": 74, "magnetic_order": "none"}, "run_times": {"this_property": ["Our DFT code, r²SCAN+rVV10 single point with Bader charges (4 atoms, 2,166 k-points): 21 s on 16 vCPUs (Intel Xeon)."]}}